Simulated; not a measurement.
{"formula": "LaRhSi2", "space_group": "Pnma", "property": "optical response and colour of a metal", "method": {"name": "r²SCAN", "program": "dft", "known_error": "In our tests on 21 metals, its reflectance near 633 nm missed the measured one by 4 percentage points in the median, but by 19 to 28 in copper, TiN and AuAl₂, and in an earlier test by 38 in VN."}, "notes": ["The spectrum is that of independent particles, without local fields or spin–orbit coupling. The free electrons' damping isn't calculated, but taken as 0.1 eV. The transitions between bands are smeared by 0.1 eV, and their lifetimes, which would smooth peaks and dips, are left out.", "A reflectance is a flat surface's at normal incidence, and the colour is that of its mirror reflection in daylight. They and ε are means over polarisations. The film is free-standing and has that mean ε, and the sunlight is AM1.5G. The sphere is far smaller than the wavelength, and a value for a range is a mean over photon energy.", "r²SCAN misplaces the f levels of La, so the transitions from or to them are unreliable.", "The lowest plasmon is taken as the first energy at which ε₁ rises through zero with an ε₂ under 2, or under 5 if that zero is sharp. The strongest peak of energy loss can lie far higher. Over 8 eV ε₁ often grazes zero, so the plasmon can be many eV wide, and another zero could have counted. Its energy hasn't been tested against measurement."], "caution": "The crystal's structure or ground state is in some doubt; see the notes after the results.", "values": {"unscreened_plasma_energy_of_free_electrons_eV": 2.03, "least_unscreened_plasma_energy_over_polarisations_eV": 1.44, "polarisation_of_plasmon_and_onset": "along b", "lowest_plasmon_eV": 15.16, "interband_onset_eV": null, "reflectance_percent": {"450 nm": 45, "550 nm": 47, "633 nm": 48, "650 nm": 49}, "permittivity_at_633_nm": {"ε1": 1.7, "ε2": 15}, "interband_ε2": {"0.5 eV": 42, "0.75 eV": 38, "1 eV": 48, "1.25 eV": 34, "1.5 eV": 24, "2 eV": 15, "3 eV": 14, "5 eV": 8.8}, "colour_CIELAB": {"L*": 74, "a*": 0, "b*": 2, "C*": 2}, "sunlight_absorbed_by_an_opaque_piece_percent": 46, "daylight_through_a_10_nm_film_percent": 29, "width_of_hyperbolic_range_eV": 0.0, "absorption_of_a_small_sphere_in_water_um2_per_um3": {"400 to 700 nm": 16, "700 to 1350 nm": 5.3}, "mean_interband_ε2_from_800_to_2500_nm": 38}, "structure": {"cell": {"a": 7.183, "b": 4.115, "c": 10.34}, "sites": [["La", "4c", 0.1458, 0.25, 0.1268], ["Rh", "4c", 0.4987, 0.25, 0.8841], ["Si", "4c", 0.1652, 0.25, 0.8212], ["Si", "4c", 0.1809, 0.25, 0.4235]], "relaxed_in": "r²SCAN", "starting_structure": "a calculated one from the Alexandria database"}, "ground_state": {"method": "r²SCAN", "program": "dft", "energy_above_hull_meV_per_atom": 28, "magnetic_order": "none"}, "notes_on_the_results": {"notes": ["The free electrons' plasma energy is 2.03 eV (2.2 along a, 2.3 along b and 1.4 along c). The plasmon is given for light polarised along b, where the crystal conducts best. That polarisation's ε₁ first rises through zero at 0.34 eV, but with an ε₂ of 64 that is too damped to count as a plasmon. The lowest zero that is sharp, or has little loss, is the plasmon at 15.16 eV.", "Up to 8 eV, the mean ε₂ of the transitions between bands has a local peak of 48 at 1.0 eV. For light polarised along b, the ε₂ of the transitions between bands is already over 1 at 0.3 eV, the lowest energy that is looked at, so no onset is given. A clear window, in which it stays under 1 just above the plasmon, is looked for only where the plasmon lies under 5 eV.", "At 633 nm, depending on the polarisation, it reflects 47% along a, 50% along b and 46% along c, a contrast of 4 points.", "The absorption of a small sphere of it in water has no strong, clear peak between 0.5 and 5 eV, but rises to 50 μm² per μm³ by 5 eV. The sphere's plasmon needs ε₁ near −3.5 and a small ε₂.", "From 5.60 eV to 6.24 eV, ε₁ is negative for one polarisation and positive for another, and that is the widest of several such stretches. But to count as hyperbolic it has to be larger in size than ε₂ in both, and no such range is 0.05 eV wide. Within that stretch it comes nearest at 5.92 eV, where ε is −0.13 + 7.9i along a, −0.46 + 8.1i along b and 0.34 + 8.2i along c.", "The remaining notes are on the crystal's structure and ground state.", "Another structure of this formula, one built by analogy with a form of PrRhSi₂, in space group Cmcm, lies 23 meV per atom below the crystal."]}, "run_times": {"this_property": ["r²SCAN single point with independent-particle optics (16 atoms, 192 k-points, 96-point k-mesh for the optics, 233 bands, k·p interpolation between the k-points): 4.0 min on 4 vCPUs (Intel Xeon)."]}}